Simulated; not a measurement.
{"film": "amorphous InGaZnO₄ (cooled at 3 K/ps)", "defect": "a proton", "series": "Protons in whole cells of amorphous In–Ga–Zn oxides, from film to film", "method": "Plane-wave PAW DFT in our DFT code, at the one k-point (¼, ¼, ¼) and at the film's own fixed lattice. r²SCAN found the structures, with the middle of a smooth cutoff at 330 eV in the searches and then at 540 eV. HSE06, DD-PBE0 and HISS are single points at those structures, at 510 eV. DD-PBE0 has 1/ε∞ = 0.275 of exact exchange, by the film's calculated ε∞, and HISS is a double range-separated hybrid. An even number of electrons was relaxed without spin, and then tested for a lower magnetic state in r²SCAN, but not in the hybrids. \"HSE06, relaxed\" has each structure converged again in HSE06. The search alone was at the k-point (½, ½, ½). A site is named by the metals about its O in the perfect film. The proton was relaxed from three starts on every O, and from more on the lower ones, with no anneal of the film. The hydride was relaxed in holes throughout the cell, and again about the lowest. A minimum or a hop wasn't kept if its atoms that move over 0.5 Å are 20 or more, and form a chain across the cell, and so join their own images. A glass can relax for good when it's disturbed. So at low or limiting minima the defect was undone and the film relaxed, and any gain of over 0.05 eV was added back there, and at each minimum that is nearer to that film than to the first. That test can miss a gain, so a low site may still owe some of its depth to one. It can also find a gain that a form hadn't taken, which puts that form too high. At −1, H was also searched throughout the cell as a hydroxyl beside two electrons that metals trap, mostly by drawing two metals together as the O between them made way. That search was at (¼, ¼, ¼), and passed over any form whose undoing left the glass itself lower. Each such form has its own correction for images. It had no hops, so how fast it arises is unknown. Hops between those minima were then tried in rounds, the likeliest to carry the flow first, by nudged elastic bands or from guessed saddles, and each saddle was converged and relaxed down both sides. It gets the lesser of their gains, and lies no lower than either. A converged elastic band also joins its own ends, at its top, and a low one that failed to was run longer, with twice the images. A band can step over a narrow saddle or a gain, or pass through a minimum or a hop that spans the cell, and so may join its ends too low. The search paired only minima whose O lie within 3.5 Å in the perfect film, and tried at most two hops between two O. But the film can shift two O together, so a last stage also allowed pairs whose O lie further apart, and any hop that was guessed to be low. It tried those that were likely to lower the way across, in up to six rounds. The long-range barrier is the top of the lowest way that was found from a site to its own periodic image, over the cell's lowest site, without the zero-point energy. The diffusivity D is that of one defect in equilibrium on the whole periodic network, as the mean of three axes. The search aims at the lowest way in any direction, so D is often that of one channel, which repeats from cell to cell. Rates are from harmonic transition-state theory with quantum modes and no thermal expansion, times Skodje and Truhlar's tunnelling factor for a parabolic barrier. A prefactor is one saddle's rate divided by exp(−barrier/kT), so it includes the zero-point energy, which the barrier leaves out. Every method's rate has r²SCAN's prefactor, in which any other mode within 15 cm⁻¹ of zero counts as 15. The modes are the whole cell's, at the search's settings. A site's share of the time includes its vibrations' free energy, and a rate from the lowest site counts only for that site's share. Only the sites and saddles that matter most were converged at 540 eV, and have their own hybrids and modes. The rest keep the search's energies, moved as those moved on average, though a hybrid can reorder them by a few tenths of an eV. A linear fit of ours, of the hybrids' energies to interatomic distances, then picked any further minima of charge +1 that a hybrid might put under the lowest, and up to three of those were converged too. One was passed over if it lay in another relaxed film, or if its own or a neighbour's undoing showed a gain in r²SCAN, or by that fit one of over half its depth in a hybrid. No value is the fit's. It also picked saddles to converge, where their assumed heights made a hybrid's way across seem too low or too high. A step's free energy is never taken as lower than that of either end. Where unconverged minima more than halved D in that way, the weightiest were converged too. A missed hop would make D too low, and a missed deeper site too high. A real film also has rarer and deeper sites than one cell, and other defects that trap, so fewer defects should move more slowly there. A formation energy has the Fermi level at the same method's conduction edge, with the atoms at rest, counts O from ½O₂ and H from ½H₂, and has Kumagai and Oba's correction for a charge's images, as the mean over the cell's converged structures at that charge. The level is the Fermi level at which the lowest forms that were found at the two charges tie, wherever they lie in the cell. It's counted from that edge, so one in the gap is negative. D at the edge is for the Fermi level at the conduction edge, if the proton freely becomes the cell's lowest hydride or, where that was searched, its lowest hydroxyl beside two trapped electrons, which are assumed not to move. It counts H's own three modes in each. A hydride can in fact hop, which may raise it by several decades where the (+1/−1) level is in the gap, while a lower form at −1 would lower it. In, Ga and Zn count as bonded to O within 2.65, 2.35 and 2.5 Å, and to H within 2.45, 2.2 and 2.25. A bond to O is broken or made if it passes that by 0.15 Å on both sides.", "film's_making": "The film is modelled by 8 cubic, periodic and stoichiometric cells of 168 atoms, with no surface and no hydrogen of their own. A learned potential cooled each from a melt, at 3 K/ps from 1,900 to 700 K, at no pressure. r²SCAN relaxed the cells to zero pressure, though a cube keeps a shear stress of about 1 GPa, and aged them: it put a vacancy (neutral, and +2) or a proton at each O, or a hydride beside each metal atom, relaxed, undid that and relaxed again, and kept any form that was over 0.04 eV lower with no O–O or metal–metal bond. A wider search can still find lower ones. A sputtered or ALD film isn't made so, and its structure may differ.", "known_errors": "In six cells of different compositions, r²SCAN's search went on with more starts at every O and about 70% more hops, but within its limits on which minima it pairs. That moved the barrier by at most 0.04 eV (3%), and D at 300 °C by at most 0.4 of a decade. An anneal by a learned potential, of 32 ps at up to 900 K, then led to a deeper site in two, by 0.12 and 0.18 eV (9 and 15% of the barrier, and about a decade in D), or in all six, by up to 0.5, if changes that span the cell count. In 14 cells the lowest site and the two weightiest saddles were converged again in a cell eight times as large, in r²SCAN at the lower cutoff and with no new search. The heights of 27 saddles moved by 0.12 eV (root mean square; 9% of the mean barrier), and by up to 0.3, while 1 didn't converge. None of those cells was of lowered density. Some of a site's depth in a hybrid may be a gain of the film's that r²SCAN lacks. The remaining tests were of single hops in such films. At the full cutoff and with opposite finite differences, 12 hops' r²SCAN prefactors moved by 0.08 of a decade (root mean square; 20%), but the harmonic approximation itself wasn't tested. At the same structures, 31 r²SCAN barriers differed in VASP by 0.05 eV (root mean square; 6%). Against the RPA at the same structures, 36 barriers of defects with H were on average 12% lower in r²SCAN, and 7 to 8% in HSE06 and DD-PBE0, while HISS's scattered by 12%. For 24 of bare vacancies, the root mean square difference was 5% in HSE06 and DD-PBE0, 10% in r²SCAN and 14% in HISS.", "lab_check": "For H⁺ in crystalline In₂O₃, HSE06's diffusivity at 450 °C was 6 times the measured one, within our bar of 30 times, but its activation energy was 44% (0.21 eV) too high, which misses our bar of 25%. In amorphous InGaZnO₄, HSE06's diffusivity (a geometric mean of eight cells) was off from four measured ones by a factor of 12 (from the logarithms' root mean square), within the bar of 30, being about 12 times too low at 100 °C and 19 times too high at 400. Its activation energy was 54% (0.44 eV) over the slope through those four, which misses the bar of 25%, and the other methods' were 46 to 68% over. The search was widened after the first comparison, in which HSE06 had a factor of 14 and 61%. The four are from one study, by way of a later paper's figure, of films rich in H whose ratio we took to be 1:1:1, and don't lie on one line: deuterium's slope up to 200 °C is 0.89 eV, and H's from 300 °C is 1.29. In crystalline ZnO, where we set no bar as measured slopes disagree, HSE06's diffusivity at 300 °C was about 85 times two measured ones, which traps may lower. Models of films' anneals and transistors' drift that were built on like calculations have missed their tests against measurements.", "cell": {"name": "cell 5", "atoms": "In24 Ga24 Zn24 O96", "side_Å": 12.88, "film's_density_g/cm³": 5.88, "defects_per_cm³": "5e+20"}, "search": "432 relaxations and 360 tried hops gave 296 minima and 289 saddles that were kept. Of those, 7 sites and 8 tops were converged at 540 eV and kept, which in r²SCAN at 300 °C have 97% of the defect's time and 79% of the resistance. The main ones are given.", "lowest_sites": [{"site": "O 142 (InZn3)", "hydrogen": [{"nearest_O_Å": 0.973, "next_O_Å": 2.37, "between_those_O_Å": 3.26, "nearest_O's_metals": "Zn at 2.05 Å (5 O), Zn at 2.08 Å (5 O), In at 2.34 Å (5 O)", "Bader_charge_e": 0.58}], "film's_change": {"furthest_move": "Zn by 1.13 Å", "move_over_0.5_Å": "1 Zn and 1 O", "bonds_broken": "1 Zn–O", "bonds_made": "1 Zn–O"}, "over_the_lowest_eV": {"r²SCAN": 0.0, "HSE06": 0.0, "DD-PBE0": 0.0, "HISS": 0.06, "HSE06, relaxed": 0.0}, "share_of_the_defect's_time_in_r²SCAN": {"100 °C": "97%", "400 °C": "75%"}}, {"site": "O 136 (Zn4)", "hydrogen": [{"nearest_O_Å": 1.033, "next_O_Å": 1.49, "between_those_O_Å": 2.52, "nearest_O's_metals": "Zn at 1.90 Å (4 O), Zn at 1.95 Å (4 O), Zn at 2.03 Å (5 O)", "Bader_charge_e": 0.63}], "film's_change": {"furthest_move": "Zn by 1.42 Å", "move_over_0.5_Å": "2 Zn and 2 O", "bonds_broken": "5 Zn–O", "bonds_made": "3 Zn–O"}, "over_the_lowest_eV": {"r²SCAN": 0.1, "HSE06": 0.07, "DD-PBE0": 0.05, "HISS": 0.0, "HSE06, relaxed": 0.05}, "share_of_the_defect's_time_in_r²SCAN": {"100 °C": "0%", "400 °C": "1%"}}], "lowest_way_across_in_r²SCAN": {"steps": 16, "sites": "O 91 (InGaZn), O 148 (InGa2), O 145 (GaZn2), O 162 (GaZn2), O 83 (Ga2Zn), O 116 (In2Zn2), O 138 (InGa2), O 106 (Ga2Zn), O 91 (InGaZn)"}, "limiting_steps": [{"step": "the proton turns on its O", "top": "a saddle", "sites": ["InGaZn"], "H_moves_Å": 1.33, "film's_change": {"furthest_move": "Zn by 0.70 Å", "move_over_0.5_Å": "1 Zn and 2 O", "bonds_broken": "1 Zn–O", "bonds_made": "2 Zn–O"}, "hydrogen": [{"nearest_O_Å": 0.979, "next_O_Å": 2.07, "between_those_O_Å": 2.92, "nearest_O's_metals": "Ga at 1.90 Å (4 O), In at 2.23 Å (5 O)", "Bader_charge_e": 0.6}], "atoms_within_3.5_Å_of_the_moving_H_xyz": "H 0.00 0.00 0.00; O 0.01 0.26 0.94; O -1.02 0.27 -1.79; Ga -1.42 -0.78 1.64; O 0.90 -1.94 -0.90; Ga 0.07 -1.06 -2.27; In 0.17 2.45 0.56; O 2.74 0.35 -0.71; Ga 2.52 -1.39 -0.12; O -2.80 -1.02 0.45; Zn -2.77 -0.38 -1.44; O 0.47 2.79 -1.45; O -0.58 -2.34 2.07; O -1.87 2.74 0.60; Ga 0.99 1.64 -2.81", "imaginary_wavenumber_cm⁻¹": 257, "over_the_lowest_site_eV": {"r²SCAN": 1.05, "HSE06": 1.06, "DD-PBE0": 1.07, "HISS": 1.14, "HSE06, relaxed": 1.05}, "prefactor_from_r²SCAN's_lowest_site_THz": {"100 °C": 20.0, "200 °C": 21.0, "300 °C": 21.0, "400 °C": 21.0}, "share_of_the_network's_resistance_in_r²SCAN": {"100 °C": "35%", "400 °C": "15%"}}, {"step": "the proton moves to another O", "top": "a saddle", "sites": ["GaZn2", "GaZn2"], "H_moves_Å": 1.89, "film's_change": {"furthest_move": "Zn by 0.82 Å", "move_over_0.5_Å": "1 Zn", "bonds_broken": "1 Zn–O", "bonds_made": "1 Zn–O"}, "hydrogen": [{"nearest_O_Å": 1.094, "next_O_Å": 1.41, "between_those_O_Å": 2.46, "nearest_O's_metals": "Ga at 1.86 Å (4 O), Zn at 1.97 Å (4 O), Zn at 2.30 Å (4 O)", "Bader_charge_e": 0.63}], "atoms_within_3.5_Å_of_the_moving_H_xyz": "H 0.00 0.00 0.00; O -0.63 0.49 -0.75; O 1.02 -0.16 0.96; Zn 1.04 0.75 -1.76; Ga -1.45 1.79 0.31; Zn 0.01 0.14 2.52; O -1.82 0.91 1.91; Ga 2.40 -1.34 0.99; O 2.21 2.03 -0.84; O 1.86 -2.72 -0.10; Zn -1.91 0.62 -2.66; O -0.42 3.14 1.06; O 1.82 -0.80 -2.69; O -0.99 -2.99 1.22; Zn -2.54 -2.22 0.45; O -0.09 -2.86 -1.87", "imaginary_wavenumber_cm⁻¹": 207, "over_the_lowest_site_eV": {"r²SCAN": 1.07, "HSE06": 1.05, "DD-PBE0": 1.05, "HISS": 1.08, "HSE06, relaxed": 1.05}, "prefactor_from_r²SCAN's_lowest_site_THz": {"100 °C": 57.0, "200 °C": 37.0, "300 °C": 28.0, "400 °C": 22.0}, "share_of_the_network's_resistance_in_r²SCAN": {"100 °C": "28%", "400 °C": "20%"}}, {"step": "the proton moves to another O", "top": "a saddle", "sites": ["GaZn2", "Ga2Zn"], "H_moves_Å": 1.39, "film's_change": {"furthest_move": "O by 0.27 Å"}, "hydrogen": [{"nearest_O_Å": 1.21, "next_O_Å": 1.28, "between_those_O_Å": 2.48, "nearest_O's_metals": "Ga at 1.85 Å (4 O), Zn at 2.06 Å (4 O), Zn at 2.07 Å (4 O)", "Bader_charge_e": 0.61}], "atoms_within_3.5_Å_of_the_moving_H_xyz": "H 0.00 0.00 0.00; O 0.95 0.57 -0.49; O -1.11 -0.37 0.53; Ga 0.61 2.01 0.63; Zn -0.48 -2.22 0.75; O 0.32 1.10 2.23; Zn 0.19 0.83 -2.40; O -0.83 -2.11 -1.38; Ga -2.31 -0.79 -1.06; Ga -1.36 0.32 2.29; O -1.70 0.62 -2.09; Zn 3.00 0.43 -0.65; O -0.79 3.13 0.20; O 1.13 -2.83 1.54; Ga 0.55 -2.14 -2.62; Zn 2.14 0.27 2.74", "imaginary_wavenumber_cm⁻¹": 1013, "over_the_lowest_site_eV": {"r²SCAN": 1.15, "HSE06": 1.14, "DD-PBE0": 1.14, "HISS": 1.24, "HSE06, relaxed": 1.12}, "prefactor_from_r²SCAN's_lowest_site_THz": {"100 °C": 810.0, "200 °C": 320.0, "300 °C": 180.0, "400 °C": 120.0}, "share_of_the_network's_resistance_in_r²SCAN": {"100 °C": "23%", "400 °C": "14%"}, "sets_the_barrier_in": ["HISS"]}, {"step": "the proton moves to another O", "top": "a saddle", "sites": ["Ga2Zn", "InGaZn"], "H_moves_Å": 2.29, "film's_change": {"furthest_move": "Ga by 0.45 Å", "bonds_made": "1 Ga–O"}, "hydrogen": [{"nearest_O_Å": 1.187, "next_O_Å": 1.32, "between_those_O_Å": 2.51, "nearest_O's_metals": "Ga at 1.98 Å (4 O), Zn at 2.13 Å (4 O), In at 2.23 Å (5 O)", "Bader_charge_e": 0.61}], "atoms_within_3.5_Å_of_the_moving_H_xyz": "H 0.00 0.00 0.00; O -0.91 0.10 0.76; O 1.06 -0.03 -0.79; Ga 1.12 -1.88 -0.59; In -1.18 2.21 0.09; O -0.61 -2.24 -1.27; O 1.21 2.49 0.16; Zn -0.36 0.90 2.66; Ga 2.63 1.19 0.18; Ga -2.50 -0.98 1.19; O 2.91 -0.42 1.01; Ga -1.32 -1.33 -2.65; O -0.98 2.52 -1.90; O 0.86 -3.11 0.75", "imaginary_wavenumber_cm⁻¹": 1000, "over_the_lowest_site_eV": {"r²SCAN": 1.15, "HSE06": 1.15, "DD-PBE0": 1.15, "HISS": 1.21}, "prefactor_from_r²SCAN's_lowest_site_THz": {"100 °C": 8000.0, "200 °C": 3100.0, "300 °C": 1700.0, "400 °C": 1200.0}, "share_of_the_network's_resistance_in_r²SCAN": {"100 °C": "3%", "400 °C": "2%"}, "sets_the_barrier_in": ["r²SCAN", "HSE06", "DD-PBE0", "HSE06, relaxed"], "notes": ["Converging it again in HSE06 moved an atom by 0.7 Å, to another structure, so that has no value."]}], "long-range_barrier_eV": {"r²SCAN": 1.16, "HSE06": 1.15, "DD-PBE0": 1.16, "HISS": 1.24, "HSE06, relaxed": 1.14}, "its_range_across_methods": {"eV": 0.1, "percent_of_their_mean": 9}, "that_barrier_plus_the_lowest_site's_formation_energy_eV": {"r²SCAN": 0.12, "HSE06": 0.32, "DD-PBE0": 0.72, "HISS": 0.73, "HSE06, relaxed": 0.35}, "level_(+1/−1)_between_the_lowest_forms,_with_H⁻_alone_at_−1,_from_the_conduction_edge_eV": {"r²SCAN": 0.92, "HSE06": 0.75, "DD-PBE0": 0.35, "HISS": 0.41, "HSE06, relaxed": 0.71}, "that_level_with_the_lower_of_H⁻_and_a_hydroxyl_beside_two_trapped_electrons_eV": {"r²SCAN": 0.85, "HSE06": 0.65, "DD-PBE0": 0.27, "HISS": 0.41, "HSE06, relaxed": 0.61}, "methods_agree_on_that_one's_sign": true, "diffusivity": {"100 °C": {"log10_of_D_in_cm²/s": {"r²SCAN": -15.5, "HSE06": -15.5, "DD-PBE0": -15.6, "HISS": -16.0, "HSE06, relaxed": -15.4}, "range_in_decades": 0.6, "log10_of_D_at_the_edge": "the same", "proton's_over_deuteron's_in_r²SCAN": 2.5}, "200 °C": {"log10_of_D_in_cm²/s": {"r²SCAN": -12.6, "HSE06": -12.6, "DD-PBE0": -12.6, "HISS": -13.0, "HSE06, relaxed": -12.5}, "range_in_decades": 0.5, "log10_of_D_at_the_edge": "the same", "proton's_over_deuteron's_in_r²SCAN": 2.1}, "300 °C": {"log10_of_D_in_cm²/s": {"r²SCAN": -10.7, "HSE06": -10.7, "DD-PBE0": -10.7, "HISS": -11.0, "HSE06, relaxed": -10.6}, "range_in_decades": 0.4, "log10_of_D_at_the_edge": "the same", "proton's_over_deuteron's_in_r²SCAN": 1.8}, "400 °C": {"log10_of_D_in_cm²/s": {"r²SCAN": -9.4, "HSE06": -9.4, "DD-PBE0": -9.4, "HISS": -9.6, "HSE06, relaxed": -9.3}, "range_in_decades": 0.3, "log10_of_D_at_the_edge": "the same", "proton's_over_deuteron's_in_r²SCAN": 1.6}}, "Arrhenius_fit_of_D": {"activation_energy_eV": {"r²SCAN": 1.02, "HSE06": 1.02, "DD-PBE0": 1.02, "HISS": 1.06, "HSE06, relaxed": 1.01}, "log10_of_D0_in_cm²/s": {"r²SCAN": -1.7, "HSE06": -1.7, "DD-PBE0": -1.7, "HISS": -1.6, "HSE06, relaxed": -1.7}}, "notes": ["The defect was undone at 75 minima of charge +1, and the film gained under 0.05 eV at each.", "In relaxed HSE06 the barrier rests on a top that has only its HSE06 single point, moved as the others' were.", "At 1 of the converged sites and tops the run in relaxed HSE06 failed or moved away, so the HSE06 single point stands in, plus the others' mean change on relaxing."], "run_times": ["rough r²SCAN relaxations of a search, in our DFT code, 81 runs (168 atoms): 50 to 211 s each on 4 vCPUs (AMD EPYC, Intel Xeon).", "rough r²SCAN searches for saddles, from guesses or nudged elastic bands, with their descents, in our DFT code, 120 runs (169 atoms): 778 to 4,515 s each on 4 vCPUs (AMD EPYC, Intel Xeon).", "r²SCAN relaxation and single point, in our DFT code, 7 runs (169 atoms): 13 to 16 s each on one H200.", "single points in HSE06, DD-PBE0, HISS, with the search for lower states, in our DFT code (169 atoms): 43 s on one H100.", "HSE06 relaxation and single point, in our DFT code, 7 runs (169 atoms): 21 to 36 s each on one H200.", "the whole cell's rough r²SCAN force constants, by finite differences, in our DFT code, 15 runs (169 atoms): 111 to 169 s each on one H200.", "single points in HSE06, DD-PBE0, HISS, with the search for lower states, in our DFT code, 14 runs (169 atoms): 37 to 64 s each on one H200.", "r²SCAN saddle search and single point, in our DFT code, 8 runs (169 atoms): 13 to 27 s each on one H200.", "HSE06 saddle search and single point, in our DFT code, 8 runs (169 atoms): 28 to 80 s each on one H200.", "the molecule H₂ in each method, in our DFT code (2 atoms): 149 s on 8 vCPUs (AMD EPYC)."]}